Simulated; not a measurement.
{"series": "A molecule parts over two of the surface's atoms (the etchant: HF; the proton's relay: none; the cation's halogens: F; the atoms to which its halves are drawn: a cation and NH)", "what_changes": "the surface and its site", "about": "These values are gathered from the members' own records, and the series may have further members that aren't given here. A pair of members is compared in the methods that have both. The methods disagree on it if two put it in opposite orders, each by more than any stated margin, and it's otherwise too close to tell if one is within that margin. Signs are counted likewise. A percentage is null where the mean size is within the margin. Agreement between methods doesn't show that they're right.", "quantities": [{"quantity": "the barrier from the lowest earlier minimum on the surface to the saddle, in eV", "methods_and_checks": ["Plane-wave PAW DFT on slabs in VASP 6.6.1, with no zero-point terms. A learned potential proposed the structures, r²SCAN+rVV10 converged them, and any other method is a single point on those. This sort of step hasn't been checked against measurements. Where 17 saddles from the same search were set against experiments, mostly for small molecules on silicon and metals, r²SCAN+rVV10's energy from the gas was off by 0.38 eV on average (70% of their mean size), and too low in 16. These checks, and any counts of repeated searches, are from calculations in our DFT code, another code. The quickest 26 of 28 steps that were searched afresh in both codes had the same sort of outcome, though in one a search found only a part of the path. Their r²SCAN+rVV10 barriers and other energies differed by a mean 0.018 eV (under 2%), and by at most 0.05 eV but for two reaction energies (0.13 and 0.28 eV), whose searches probably found different products. The other 2 weren't compared. RPBE has no dispersion term, so can put a state that dispersion binds, as it does a large adsorbed molecule, far too high. The methods' agreement is therefore also counted without it."], "members": [{"member": "AlN(10-10), with one F on each top Al and one H on each top N; site 1, Al and NH", "r²SCAN+rVV10": 1.69, "HSE06-D3(BJ)": 1.82, "rev-vdW-DF2": 1.67, "RPBE": 1.91}, {"member": "GaN(10-10), with one F on each top Ga and one H on each top N; site 1, Ga and NH", "r²SCAN+rVV10": 1.69, "HSE06-D3(BJ)": 1.87, "rev-vdW-DF2": 1.72, "RPBE": 1.92}], "agreement": {"margin": 0.03, "all methods but RPBE": {"on_each_member's_sign": {"agree": 2, "disagree": 0}, "on_each_pair's_order": {"agree": 0, "disagree": 0, "too_close_to_tell": 1}}, "all methods": {"on_each_member's_sign": {"agree": 2, "disagree": 0}, "on_each_pair's_order": {"agree": 0, "disagree": 0, "too_close_to_tell": 1}}, "HSE06-D3(BJ) against r²SCAN+rVV10": {"on_each_member's_sign": {"agree": 2, "disagree": 0}, "on_each_pair's_order": {"agree": 0, "disagree": 0, "too_close_to_tell": 1}, "mean_difference": 0.155, "mean_absolute_difference_as_percent_of_the_mean_size": 9.2, "mean_absolute_difference_in_changes_between_members_as_percent_of_their_mean_size": null}, "rev-vdW-DF2 against r²SCAN+rVV10": {"on_each_member's_sign": {"agree": 2, "disagree": 0}, "on_each_pair's_order": {"agree": 0, "disagree": 0, "too_close_to_tell": 1}, "mean_difference": 0.005, "mean_absolute_difference_as_percent_of_the_mean_size": 1.5, "mean_absolute_difference_in_changes_between_members_as_percent_of_their_mean_size": null}, "RPBE against r²SCAN+rVV10": {"on_each_member's_sign": {"agree": 2, "disagree": 0}, "on_each_pair's_order": {"agree": 0, "disagree": 0, "too_close_to_tell": 1}, "mean_difference": 0.225, "mean_absolute_difference_as_percent_of_the_mean_size": 13.3, "mean_absolute_difference_in_changes_between_members_as_percent_of_their_mean_size": null}}}, {"quantity": "the largest rise on the whole way from the reactants to the products, any desorption included, in eV", "methods_and_checks": ["Plane-wave PAW DFT on slabs in VASP 6.6.1, with no zero-point terms. A learned potential proposed the structures, r²SCAN+rVV10 converged them, and any other method is a single point on those. This sort of step hasn't been checked against measurements. Where 17 saddles from the same search were set against experiments, mostly for small molecules on silicon and metals, r²SCAN+rVV10's energy from the gas was off by 0.38 eV on average (70% of their mean size), and too low in 16. These checks, and any counts of repeated searches, are from calculations in our DFT code, another code. The quickest 26 of 28 steps that were searched afresh in both codes had the same sort of outcome, though in one a search found only a part of the path. Their r²SCAN+rVV10 barriers and other energies differed by a mean 0.018 eV (under 2%), and by at most 0.05 eV but for two reaction energies (0.13 and 0.28 eV), whose searches probably found different products. The other 2 weren't compared. RPBE has no dispersion term, so can put a state that dispersion binds, as it does a large adsorbed molecule, far too high. The methods' agreement is therefore also counted without it."], "members": [{"member": "AlN(10-10), with one F on each top Al and one H on each top N; site 1, Al and NH", "r²SCAN+rVV10": 1.69, "HSE06-D3(BJ)": 1.82, "rev-vdW-DF2": 1.67, "RPBE": 1.91}, {"member": "GaN(10-10), with one F on each top Ga and one H on each top N; site 1, Ga and NH", "r²SCAN+rVV10": 1.69, "HSE06-D3(BJ)": 1.87, "rev-vdW-DF2": 1.72, "RPBE": 1.92}], "agreement": {"margin": 0.03, "all methods but RPBE": {"on_each_member's_sign": {"agree": 2, "disagree": 0}, "on_each_pair's_order": {"agree": 0, "disagree": 0, "too_close_to_tell": 1}}, "all methods": {"on_each_member's_sign": {"agree": 2, "disagree": 0}, "on_each_pair's_order": {"agree": 0, "disagree": 0, "too_close_to_tell": 1}}, "HSE06-D3(BJ) against r²SCAN+rVV10": {"on_each_member's_sign": {"agree": 2, "disagree": 0}, "on_each_pair's_order": {"agree": 0, "disagree": 0, "too_close_to_tell": 1}, "mean_difference": 0.155, "mean_absolute_difference_as_percent_of_the_mean_size": 9.2, "mean_absolute_difference_in_changes_between_members_as_percent_of_their_mean_size": null}, "rev-vdW-DF2 against r²SCAN+rVV10": {"on_each_member's_sign": {"agree": 2, "disagree": 0}, "on_each_pair's_order": {"agree": 0, "disagree": 0, "too_close_to_tell": 1}, "mean_difference": 0.005, "mean_absolute_difference_as_percent_of_the_mean_size": 1.5, "mean_absolute_difference_in_changes_between_members_as_percent_of_their_mean_size": null}, "RPBE against r²SCAN+rVV10": {"on_each_member's_sign": {"agree": 2, "disagree": 0}, "on_each_pair's_order": {"agree": 0, "disagree": 0, "too_close_to_tell": 1}, "mean_difference": 0.225, "mean_absolute_difference_as_percent_of_the_mean_size": 13.3, "mean_absolute_difference_in_changes_between_members_as_percent_of_their_mean_size": null}}}, {"quantity": "the saddle's energy from the gas, in eV", "methods_and_checks": ["Plane-wave PAW DFT on slabs in VASP 6.6.1, with no zero-point terms. A learned potential proposed the structures, r²SCAN+rVV10 converged them, and any other method is a single point on those. This sort of step hasn't been checked against measurements. Where 17 saddles from the same search were set against experiments, mostly for small molecules on silicon and metals, r²SCAN+rVV10's energy from the gas was off by 0.38 eV on average (70% of their mean size), and too low in 16. These checks, and any counts of repeated searches, are from calculations in our DFT code, another code. The quickest 26 of 28 steps that were searched afresh in both codes had the same sort of outcome, though in one a search found only a part of the path. Their r²SCAN+rVV10 barriers and other energies differed by a mean 0.018 eV (under 2%), and by at most 0.05 eV but for two reaction energies (0.13 and 0.28 eV), whose searches probably found different products. The other 2 weren't compared. RPBE has no dispersion term, so can put a state that dispersion binds, as it does a large adsorbed molecule, far too high. The methods' agreement is therefore also counted without it."], "members": [{"member": "AlN(10-10), with one F on each top Al and one H on each top N; site 1, Al and NH", "r²SCAN+rVV10": 1.12, "HSE06-D3(BJ)": 1.34, "rev-vdW-DF2": 1.21, "RPBE": 1.76}, {"member": "GaN(10-10), with one F on each top Ga and one H on each top N; site 1, Ga and NH", "r²SCAN+rVV10": 1.06, "HSE06-D3(BJ)": 1.33, "rev-vdW-DF2": 1.2, "RPBE": 1.71}], "agreement": {"margin": 0.03, "all methods but RPBE": {"on_each_member's_sign": {"agree": 2, "disagree": 0}, "on_each_pair's_order": {"agree": 0, "disagree": 0, "too_close_to_tell": 1}}, "all methods": {"on_each_member's_sign": {"agree": 2, "disagree": 0}, "on_each_pair's_order": {"agree": 0, "disagree": 0, "too_close_to_tell": 1}}, "HSE06-D3(BJ) against r²SCAN+rVV10": {"on_each_member's_sign": {"agree": 2, "disagree": 0}, "on_each_pair's_order": {"agree": 0, "disagree": 0, "too_close_to_tell": 1}, "mean_difference": 0.245, "mean_absolute_difference_as_percent_of_the_mean_size": 22.5, "mean_absolute_difference_in_changes_between_members_as_percent_of_their_mean_size": 83.3}, "rev-vdW-DF2 against r²SCAN+rVV10": {"on_each_member's_sign": {"agree": 2, "disagree": 0}, "on_each_pair's_order": {"agree": 0, "disagree": 0, "too_close_to_tell": 1}, "mean_difference": 0.115, "mean_absolute_difference_as_percent_of_the_mean_size": 10.6, "mean_absolute_difference_in_changes_between_members_as_percent_of_their_mean_size": 83.3}, "RPBE against r²SCAN+rVV10": {"on_each_member's_sign": {"agree": 2, "disagree": 0}, "on_each_pair's_order": {"agree": 1, "disagree": 0}, "mean_difference": 0.645, "mean_absolute_difference_as_percent_of_the_mean_size": 59.2, "mean_absolute_difference_in_changes_between_members_as_percent_of_their_mean_size": 16.7}}}, {"quantity": "the adsorption energy, in eV", "methods_and_checks": ["Plane-wave PAW DFT on slabs in VASP 6.6.1, with no zero-point terms. A learned potential proposed the structures, r²SCAN+rVV10 converged them, and any other method is a single point on those. This sort of step hasn't been checked against measurements. Where 17 saddles from the same search were set against experiments, mostly for small molecules on silicon and metals, r²SCAN+rVV10's energy from the gas was off by 0.38 eV on average (70% of their mean size), and too low in 16. These checks, and any counts of repeated searches, are from calculations in our DFT code, another code. The quickest 26 of 28 steps that were searched afresh in both codes had the same sort of outcome, though in one a search found only a part of the path. Their r²SCAN+rVV10 barriers and other energies differed by a mean 0.018 eV (under 2%), and by at most 0.05 eV but for two reaction energies (0.13 and 0.28 eV), whose searches probably found different products. The other 2 weren't compared. RPBE has no dispersion term, so can put a state that dispersion binds, as it does a large adsorbed molecule, far too high. The methods' agreement is therefore also counted without it."], "members": [{"member": "AlN(10-10), with one F on each top Al and one H on each top N; site 1, Al and NH", "r²SCAN+rVV10": -0.57, "HSE06-D3(BJ)": -0.48, "rev-vdW-DF2": -0.46, "RPBE": -0.15}, {"member": "GaN(10-10), with one F on each top Ga and one H on each top N; site 1, Ga and NH", "r²SCAN+rVV10": -0.63, "HSE06-D3(BJ)": -0.54, "rev-vdW-DF2": -0.52, "RPBE": -0.2}], "agreement": {"margin": 0.03, "all methods but RPBE": {"on_each_member's_sign": {"agree": 2, "disagree": 0}, "on_each_pair's_order": {"agree": 1, "disagree": 0}}, "all methods": {"on_each_member's_sign": {"agree": 2, "disagree": 0}, "on_each_pair's_order": {"agree": 1, "disagree": 0}}, "HSE06-D3(BJ) against r²SCAN+rVV10": {"on_each_member's_sign": {"agree": 2, "disagree": 0}, "on_each_pair's_order": {"agree": 1, "disagree": 0}, "mean_difference": 0.09, "mean_absolute_difference_as_percent_of_the_mean_size": 15.0, "mean_absolute_difference_in_changes_between_members_as_percent_of_their_mean_size": 0.0}, "rev-vdW-DF2 against r²SCAN+rVV10": {"on_each_member's_sign": {"agree": 2, "disagree": 0}, "on_each_pair's_order": {"agree": 1, "disagree": 0}, "mean_difference": 0.11, "mean_absolute_difference_as_percent_of_the_mean_size": 18.3, "mean_absolute_difference_in_changes_between_members_as_percent_of_their_mean_size": 0.0}, "RPBE against r²SCAN+rVV10": {"on_each_member's_sign": {"agree": 2, "disagree": 0}, "on_each_pair's_order": {"agree": 1, "disagree": 0}, "mean_difference": 0.425, "mean_absolute_difference_as_percent_of_the_mean_size": 70.8, "mean_absolute_difference_in_changes_between_members_as_percent_of_their_mean_size": 16.7}}}, {"quantity": "the reaction energy, in eV", "methods_and_checks": ["Plane-wave PAW DFT on slabs in VASP 6.6.1, with no zero-point terms. A learned potential proposed the structures, r²SCAN+rVV10 converged them, and any other method is a single point on those. This sort of step hasn't been checked against measurements. Where 17 saddles from the same search were set against experiments, mostly for small molecules on silicon and metals, r²SCAN+rVV10's energy from the gas was off by 0.38 eV on average (70% of their mean size), and too low in 16. These checks, and any counts of repeated searches, are from calculations in our DFT code, another code. The quickest 26 of 28 steps that were searched afresh in both codes had the same sort of outcome, though in one a search found only a part of the path. Their r²SCAN+rVV10 barriers and other energies differed by a mean 0.018 eV (under 2%), and by at most 0.05 eV but for two reaction energies (0.13 and 0.28 eV), whose searches probably found different products. The other 2 weren't compared. RPBE has no dispersion term, so can put a state that dispersion binds, as it does a large adsorbed molecule, far too high. The methods' agreement is therefore also counted without it."], "members": [{"member": "AlN(10-10), with one F on each top Al and one H on each top N; site 1, Al and NH", "r²SCAN+rVV10": 0.85, "HSE06-D3(BJ)": 1.01, "rev-vdW-DF2": 0.99, "RPBE": 1.51}, {"member": "GaN(10-10), with one F on each top Ga and one H on each top N; site 1, Ga and NH", "r²SCAN+rVV10": 0.71, "HSE06-D3(BJ)": 0.93, "rev-vdW-DF2": 0.89, "RPBE": 1.4}], "agreement": {"margin": 0.03, "all methods but RPBE": {"on_each_member's_sign": {"agree": 2, "disagree": 0}, "on_each_pair's_order": {"agree": 1, "disagree": 0}}, "all methods": {"on_each_member's_sign": {"agree": 2, "disagree": 0}, "on_each_pair's_order": {"agree": 1, "disagree": 0}}, "HSE06-D3(BJ) against r²SCAN+rVV10": {"on_each_member's_sign": {"agree": 2, "disagree": 0}, "on_each_pair's_order": {"agree": 1, "disagree": 0}, "mean_difference": 0.19, "mean_absolute_difference_as_percent_of_the_mean_size": 24.4, "mean_absolute_difference_in_changes_between_members_as_percent_of_their_mean_size": 42.9}, "rev-vdW-DF2 against r²SCAN+rVV10": {"on_each_member's_sign": {"agree": 2, "disagree": 0}, "on_each_pair's_order": {"agree": 1, "disagree": 0}, "mean_difference": 0.16, "mean_absolute_difference_as_percent_of_the_mean_size": 20.5, "mean_absolute_difference_in_changes_between_members_as_percent_of_their_mean_size": 28.6}, "RPBE against r²SCAN+rVV10": {"on_each_member's_sign": {"agree": 2, "disagree": 0}, "on_each_pair's_order": {"agree": 1, "disagree": 0}, "mean_difference": 0.675, "mean_absolute_difference_as_percent_of_the_mean_size": 86.5, "mean_absolute_difference_in_changes_between_members_as_percent_of_their_mean_size": 21.4}}}]}